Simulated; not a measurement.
{"formula": "AgCuAl2Se4", "space_group": "I-42m", "property": "band gap", "method": {"name": "HSE06, without phonons or spin–orbit coupling, but for the values that name the coupling", "program": "dft", "known_error": "In our tests on 80 compounds of Cu or Ag, HSE06 missed the measured gap by 0.35 eV on average, and was usually too narrow."}, "structure": {"cell": {"a": 5.594, "c": 11.774}, "sites": [["Ag", "2a", 0, 0, 0], ["Cu", "2b", 0, 0, 0.5], ["Al", "4d", 0, 0.5, 0.25], ["Se", "8i", 0.2345, 0.2345, 0.368]], "relaxed_in": "r²SCAN", "starting_structure": "a calculated one from the Alexandria database"}, "values": {"band_gap_eV": 1.75, "gap_type": "direct", "valence_top_at": "Γ", "conduction_bottom_at": "Γ", "least_direct_gap_eV": 1.75, "band_gap_with_spin_orbit_eV": 1.71}, "ground_state": {"method": "r²SCAN", "program": "dft", "energy_above_hull_meV_per_atom": 34, "band_gap_eV": 1.1, "magnetic_order": "none"}, "notes_on_the_results": {"notes": ["The gap with spin–orbit coupling is HSE06's, less the 0.04 eV that the coupling takes from the gap in r²SCAN on this structure."]}, "run_times": {"this_property": ["HSE06 single point (8 atoms, 75 k-points): 31 s on 16 vCPUs (Intel Xeon).", "r²SCAN+SOC single point with band energies (8 atoms, 75 k-points, with a search for the band edges): 32 s on 16 vCPUs (AMD EPYC).", "Together these used 17 vCPU-minutes.", "Of these, the runs added for a study of the band edges with spin–orbit coupling used 8.5 vCPU-minutes."]}}